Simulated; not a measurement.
{"material": "amorphous SiO₂/largely crystalline HfO₂ with an oxide layer of 75% Ho and 25% Ce", "family": "dipole layers between amorphous silica and largely crystalline hafnia", "design": {"dopant": "Ho", "codopant": "Ce", "share": 25}, "added_cations_1e14_per_cm2": {"Ce": 1.81, "Ho": 5.44}, "method": "Learned potentials made this structure. NEP89 quenched the two films, and PET-MAD relaxed them, and then, with every mass set to 25 u, melted the middle of the stack at 5000 K, held it at 3200 K for 4.5 ps, cooled it to 1400 K in 9 ps and then to 100 K, and relaxed it. r²SCAN in our DFT code at 500 eV (PAW, Γ point, dipole correction) then relaxed it for up to 12 steps, towards 0.12 eV/Å. Atoms tagged 0 stayed where the potentials put them, and those tagged 2 moved as one body. The undoped stacks' and crystalline oxides' values were calculated beforehand in our DFT code, with the same PAW files. A threshold shift is the vacuum step of a blank, which is the same stack with a layer of HfO₂, less this stack's. The learned potential is poor for open 4f shells, so it melted Y in place of Ho, and only the DFT relaxation tells the two apart. There Ho is trivalent, with its 4f electrons held in the core, so their levels are left out of the gap.", "check_against_measurements": "This method missed its check: for six elements, differences between mean shifts were 0.32 V off, where 0.25 was allowed and predicting no change gives 0.44. That supports a large change's direction, and not its size. The other quantities are unchecked. No measured shift was compared for Ce. No measured shift was compared for Ho.", "limits": "There is no silicon channel, gate metal or fixed charge, and the layer was put at the interface by hand. The potentials have no explicit long-range electrostatics. PET-MAD's energies favour large dipoles more than r²SCAN's do, so it probably exaggerates differences between layers. The slab's free faces can set its gap. The melt's height is fixed by an assumed volume for each oxide, which the added thickness mostly repeats.", "note": "This is one small glass. Its step scatters from glass to glass by 0.6 to 1.2 V, depending on the layer, so only the mean of many is a prediction. A state's shares are as our DFT code divides it among the atoms, and another division would give other shares.", "caution": "Some of these results are doubtful; see the notes after them.", "zero_of_the_shifts": "The blank only adds HfO₂ to HfO₂, which should shift nothing, yet its vacuum step lies 0.26 ± 0.05 V from that of the stack with no layer, for an unknown cause. So the zero of these shifts is unsure by about that much, and those from the blank were mostly more negative than the measured ones.", "threshold_shift_of_all_cells_V": {"mean": -0.411, "standard_error": 0.067, "cells": 126, "mean_from_the_stack_with_no_layer": -0.133}, "r2SCAN": {"vacuum_step_hafnia_less_silica_eV": -1.296, "slab_gap_eV": 1.963, "highest_filled_state_shares": {"Si": 0.02, "O": 0.88, "Hf": 0.01, "Ho": 0.01, "Ce": 0.08}, "lowest_empty_state_shares": {"Si": 0.0, "O": 0.04, "Hf": 0.0, "Ho": 0.0, "Ce": 0.96}, "threshold_shift_V": 0.135, "largest_force_left_eV_per_angstrom": 0.092, "dopants": {"Ce": {"effective_coordination_number": 5.41, "oxygen_bond_angstrom": 2.257, "share_of_its_oxygens_on_Si": 0.45, "share_of_its_oxygens_on_Hf": 0.36}, "Ho": {"effective_coordination_number": 5.37, "oxygen_bond_angstrom": 2.263, "share_of_its_oxygens_on_Si": 0.57, "share_of_its_oxygens_on_Hf": 0.43}}, "Si_O_Si_bridges": 41, "oxygens_on_one_Si": 14, "O_O_bonds": 0}, "structure_from_the_learned_potentials": {"cell_angstrom": [10.5, 10.5, 30.0], "elements": "Si Si O O Si O Si O Si Si O O O O O O Si O O Si O O Si O O O O O Si O O O O Si O O Si Si O O Si O Si Si O O Si Si O O O O O O Si O O O O O O O Si O O Si O Si Si O O Si O O O O O O Hf O Hf O O O Hf O O O O O O O Hf O O Hf O O O Hf O Hf Hf Hf Hf O Hf O Hf Hf O Hf O O O O O Hf O O Hf Hf O O Hf Hf O O O O O O O O O Hf Hf O O O Hf O Hf Hf Ho Ho Ho O O Ce O O O Ho O O O O O Ho O O Ho Ce O", "tags": "010100001110000111011110010011111110011000011100010101100011100111101110222111122111211111221222111121221221211221212112212121111211122211211112111111111111111111111", "positions_angstrom": [[4.026, 0.804, 6.389], [8.942, 3.802, 15.356], [7.85, 9.579, 5.543], [8.021, 5.994, 9.925], [6.425, 9.243, 6.301], [7.815, 1.216, 8.757], [9.622, 6.257, 6.218], [5.628, 2.714, 9.036], [4.904, 8.134, 10.844], [3.608, 3.035, 11.949], [8.805, 5.263, 12.112], [0.784, 2.546, 5.698], [5.471, 4.987, 5.749], [0.204, 5.222, 5.518], [9.85, 6.064, 7.837], [6.062, 7.677, 9.838], [6.974, 2.16, 9.784], [1.977, 9.752, 9.661], [6.724, 6.075, 7.81], [6.546, 6.243, 9.366], [10.192, 4.467, 9.913], [3.501, 3.469, 10.365], [8.763, 4.728, 10.564], [9.876, 7.841, 5.871], [8.093, 5.905, 5.709], [4.822, 9.754, 10.779], [2.8, 4.302, 5.637], [1.184, 4.244, 7.711], [8.958, 6.723, 12.981], [6.508, 1.324, 11.102], [1.531, 6.247, 9.407], [1.711, 1.54, 9.994], [8.37, 2.643, 16.356], [4.631, 3.959, 9.34], [5.532, 5.144, 10.002], [3.598, 0.368, 7.922], [8.024, 10.09, 8.666], [2.165, 6.724, 10.833], [1.3, 5.006, 17.75], [4.524, 2.376, 6.233], [1.084, 0.961, 6.001], [5.212, 10.276, 5.917], [9.383, 9.387, 6.113], [8.863, 9.712, 11.616], [7.85, 3.386, 10.443], [4.081, 1.403, 12.086], [1.238, 4.073, 6.099], [2.177, 0.593, 8.711], [4.113, 4.438, 7.89], [5.493, 8.268, 15.057], [6.049, 7.687, 5.902], [3.601, 7.351, 10.408], [2.629, 0.649, 5.521], [7.98, 9.579, 10.223], [5.326, 0.441, 11.734], [6.734, 9.429, 7.903], [9.28, 9.691, 7.718], [1.032, 0.646, 7.589], [8.722, 5.31, 15.945], [2.318, 2.934, 12.901], [1.298, 7.938, 11.458], [10.432, 10.447, 5.42], [4.257, 4.004, 6.333], [8.453, 0.034, 12.94], [7.609, 6.697, 13.845], [1.271, 0.152, 10.86], [10.186, 10.369, 10.931], [0.467, 5.274, 8.731], [5.069, 8.8, 13.619], [9.113, 8.135, 12.142], [1.703, 0.097, 12.404], [6.55, 6.152, 6.216], [5.487, 9.866, 23.768], [7.952, 8.446, 22.426], [2.937, 9.989, 23.881], [2.222, 7.017, 14.676], [9.808, 9.641, 18.942], [0.137, 1.29, 21.812], [0.109, 1.051, 19.522], [10.46, 10.017, 23.924], [9.788, 1.442, 23.572], [2.268, 5.575, 11.931], [0.209, 8.27, 21.836], [1.72, 6.596, 20.168], [9.555, 4.78, 23.439], [1.462, 10.11, 20.206], [10.347, 6.512, 13.76], [7.331, 3.776, 20.032], [5.508, 1.748, 15.5], [0.033, 4.844, 21.671], [3.048, 6.647, 23.809], [7.976, 4.594, 22.255], [3.633, 2.2, 19.375], [0.552, 3.106, 23.718], [8.421, 6.472, 23.899], [6.708, 10.051, 22.198], [4.728, 6.787, 19.523], [0.078, 3.641, 15.255], [5.412, 5.078, 21.77], [2.956, 6.071, 18.631], [5.516, 1.39, 21.963], [4.784, 8.836, 19.596], [4.192, 8.329, 23.32], [1.881, 3.102, 22.192], [7.876, 9.409, 18.325], [2.704, 8.356, 21.906], [1.593, 10.052, 22.275], [1.784, 2.589, 20.105], [4.243, 1.142, 23.572], [1.38, 3.246, 16.873], [9.796, 6.745, 19.426], [9.614, 8.121, 23.476], [0.361, 6.532, 23.78], [4.235, 0.288, 19.126], [2.782, 4.894, 21.965], [3.69, 10.376, 16.136], [5.769, 1.833, 24.58], [5.815, 5.106, 19.642], [2.915, 8.312, 18.653], [8.639, 3.052, 24.28], [6.918, 6.421, 22.382], [8.96, 5.098, 20.273], [8.027, 0.962, 22.85], [0.821, 7.608, 17.442], [4.311, 5.03, 23.474], [7.72, 2.816, 18.291], [7.362, 6.384, 20.392], [5.722, 2.268, 18.218], [2.735, 3.688, 15.461], [3.468, 3.106, 23.643], [6.386, 4.913, 17.726], [5.292, 8.488, 21.614], [5.719, 8.956, 17.822], [5.54, 6.858, 23.756], [2.722, 1.238, 22.051], [1.675, 6.556, 22.211], [9.858, 6.225, 17.483], [8.66, 1.466, 19.329], [6.0, 4.385, 24.26], [6.822, 9.698, 20.044], [5.259, 0.481, 17.172], [5.768, 4.999, 15.014], [0.872, 8.302, 19.37], [6.829, 2.899, 23.341], [7.464, 1.157, 14.658], [1.65, 4.924, 13.865], [4.78, 3.757, 16.409], [7.341, 0.186, 16.847], [4.858, 3.806, 12.559], [3.064, 8.275, 16.131], [0.518, 1.68, 17.745], [1.376, 9.8, 15.018], [3.145, 2.315, 17.54], [6.676, 6.634, 16.046], [3.869, 6.326, 16.884], [5.354, 7.765, 12.382], [5.795, 10.28, 13.188], [8.106, 3.324, 14.024], [3.97, 4.282, 19.21], [6.6, 4.769, 13.131], [9.26, 4.36, 18.449], [8.299, 7.649, 17.362], [2.854, 0.837, 14.131], [1.07, 8.539, 13.428], [3.513, 9.207, 13.655]]}, "structure_after_r2SCAN": {"cell_angstrom": [10.5, 10.5, 30.0], "elements": "Si Si O O Si O Si O Si Si O O O O O O Si O O Si O O Si O O O O O Si O O O O Si O O Si Si O O Si O Si Si O O Si Si O O O O O O Si O O O O O O O Si O O Si O Si Si O O Si O O O O O O Hf O Hf O O O Hf O O O O O O O Hf O O Hf O O O Hf O Hf Hf Hf Hf O Hf O Hf Hf O Hf O O O O O Hf O O Hf Hf O O Hf Hf O O O O O O O O O Hf Hf O O O Hf O Hf Hf Ho Ho Ho O O Ce O O O Ho O O O O O Ho O O Ho Ce O", "tags": "010100001110000111011110010011111110011000011100010101100011100111101110222111122111211111221222111121221221211221212112212121111211122211211112111111111111111111111", "positions_angstrom": [[4.026, 0.804, 6.389], [9.003, 3.787, 15.246], [7.85, 9.579, 5.543], [8.013, 5.979, 9.941], [6.425, 9.243, 6.301], [7.815, 1.216, 8.757], [9.622, 6.257, 6.218], [5.628, 2.714, 9.036], [4.913, 8.145, 10.789], [3.635, 3.016, 11.932], [8.857, 5.243, 12.098], [0.784, 2.546, 5.698], [5.471, 4.987, 5.749], [0.204, 5.222, 5.518], [9.85, 6.064, 7.837], [6.07, 7.681, 9.792], [6.972, 2.161, 9.781], [1.993, 9.752, 9.655], [6.724, 6.075, 7.81], [6.546, 6.236, 9.362], [10.191, 4.448, 9.891], [3.495, 3.456, 10.353], [8.771, 4.713, 10.555], [9.876, 7.841, 5.871], [8.093, 5.905, 5.709], [4.846, 9.765, 10.73], [2.8, 4.302, 5.637], [1.184, 4.244, 7.711], [8.99, 6.696, 12.96], [6.523, 1.326, 11.103], [1.533, 6.246, 9.394], [1.695, 1.537, 9.986], [8.452, 2.618, 16.249], [4.63, 3.958, 9.34], [5.525, 5.147, 10.0], [3.598, 0.368, 7.922], [8.024, 10.09, 8.666], [2.179, 6.743, 10.801], [1.368, 5.02, 17.633], [4.524, 2.376, 6.233], [1.084, 0.961, 6.001], [5.212, 10.276, 5.917], [9.383, 9.387, 6.113], [8.88, 9.676, 11.595], [7.85, 3.38, 10.443], [4.087, 1.378, 12.067], [1.238, 4.073, 6.099], [2.177, 0.593, 8.711], [4.113, 4.438, 7.89], [5.488, 8.198, 14.983], [6.049, 7.687, 5.902], [3.599, 7.383, 10.353], [2.629, 0.649, 5.521], [7.985, 9.557, 10.214], [5.343, 0.431, 11.715], [6.734, 9.429, 7.903], [9.28, 9.691, 7.718], [1.032, 0.646, 7.589], [8.758, 5.283, 15.836], [2.356, 2.942, 12.895], [1.293, 7.944, 11.418], [10.432, 10.447, 5.42], [4.257, 4.004, 6.333], [8.48, -0.0, 12.916], [7.622, 6.675, 13.792], [1.272, 0.146, 10.845], [10.194, 10.339, 10.911], [0.467, 5.274, 8.731], [5.084, 8.775, 13.557], [9.147, 8.107, 12.125], [1.702, 0.112, 12.385], [6.55, 6.152, 6.216], [5.579, 9.905, 23.618], [8.045, 8.486, 22.276], [3.03, 10.029, 23.731], [2.26, 6.998, 14.614], [9.872, 9.66, 18.772], [0.226, 1.34, 21.662], [0.161, 1.053, 19.378], [10.552, 10.057, 23.774], [9.881, 1.482, 23.422], [2.318, 5.608, 11.907], [0.292, 8.291, 21.688], [1.794, 6.628, 20.024], [9.648, 4.82, 23.289], [1.532, 10.125, 20.061], [10.366, 6.49, 13.76], [7.412, 3.802, 19.909], [5.595, 1.782, 15.408], [0.125, 4.885, 21.522], [3.141, 6.686, 23.659], [8.069, 4.634, 22.105], [3.714, 2.194, 19.244], [0.644, 3.145, 23.568], [8.514, 6.512, 23.749], [6.801, 10.09, 22.048], [4.804, 6.797, 19.421], [0.141, 3.651, 15.15], [5.508, 5.096, 21.628], [3.04, 6.04, 18.523], [5.609, 1.43, 21.813], [4.855, 8.844, 19.456], [4.284, 8.369, 23.17], [1.974, 3.141, 22.042], [7.94, 9.383, 18.168], [2.797, 8.396, 21.756], [1.686, 10.092, 22.125], [1.865, 2.625, 19.96], [4.336, 1.182, 23.422], [1.452, 3.263, 16.761], [9.881, 6.769, 19.27], [9.706, 8.161, 23.326], [0.454, 6.572, 23.63], [4.315, 0.285, 18.984], [2.874, 4.934, 21.815], [3.792, 10.374, 16.0], [5.862, 1.873, 24.43], [5.905, 5.131, 19.505], [2.99, 8.305, 18.505], [8.732, 3.092, 24.13], [7.01, 6.461, 22.232], [9.054, 5.126, 20.128], [8.12, 1.002, 22.7], [0.887, 7.625, 17.279], [4.404, 5.07, 23.324], [7.78, 2.843, 18.172], [7.454, 6.413, 20.24], [5.792, 2.267, 18.098], [2.815, 3.762, 15.392], [3.56, 3.146, 23.493], [6.469, 4.889, 17.597], [5.381, 8.529, 21.473], [5.788, 8.944, 17.692], [5.632, 6.898, 23.606], [2.814, 1.278, 21.901], [1.767, 6.596, 22.061], [9.924, 6.239, 17.327], [8.728, 1.502, 19.223], [6.092, 4.425, 24.11], [6.915, 9.701, 19.895], [5.339, 0.486, 17.039], [5.849, 4.945, 14.925], [0.942, 8.32, 19.205], [6.921, 2.939, 23.191], [7.534, 1.168, 14.593], [1.697, 4.939, 13.816], [4.839, 3.748, 16.316], [7.414, 0.163, 16.689], [4.919, 3.762, 12.494], [3.132, 8.258, 16.047], [0.572, 1.699, 17.621], [1.423, 9.798, 14.975], [3.208, 2.301, 17.418], [6.715, 6.595, 15.937], [3.974, 6.289, 16.8], [5.37, 7.751, 12.316], [5.817, 10.253, 13.155], [8.155, 3.3, 13.926], [4.07, 4.268, 19.083], [6.65, 4.727, 13.061], [9.329, 4.379, 18.313], [8.353, 7.628, 17.206], [2.876, 0.8, 14.075], [1.078, 8.529, 13.394], [3.529, 9.187, 13.574]]}, "notes_on_the_results": {"known_limit": "Where our DFT code holds a lanthanide's 4f shell in the core, it uses pslibrary's PAW files with an added f projector. That projector was set by agreement with VASP, so a repeat in VASP isn't wholly independent. "}, "run_times": ["melt and quench of 2 cells with the learned potential PET-MAD, 64 runs (165 atoms): 2,097 to 5,542 s each on 4 vCPUs (AMD EPYC, Intel Xeon).", "r²SCAN relaxation in our DFT code, 128 runs (165 atoms): 341 to 6,477 s each on 16 vCPUs (AMD EPYC, Intel Xeon).", "HSE06 single point in our DFT code, 4 runs (165 atoms): 601 to 777 s each on 16 vCPUs (AMD EPYC)."]}